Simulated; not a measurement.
{"formula": "Zr4RhPd", "space_group": "Cmmm", "property": "orbital make-up of the electronic states", "method": {"name": "r²SCAN, with Löwdin's projections of the states", "program": "our DFT code", "known_error": "In our tests on 61 crystals, our DFT code and VASP agreed within 0.05 eV on a centre and 1 point on a share nine times in ten, but another choice of orbitals often changes a share by 10 to 60% of itself, and typically moves a centre by 0.1 eV, or by 0.3 for an early metal's d and 0.7 for a metal's p."}, "notes": ["Our DFT code projects the states on free atoms' orbitals, made orthogonal by Löwdin's method, and our own script averages over energy, so counts and shares are approximate.", "A shell's centre is the mean energy of the middle 80% of its filled states, over all its element's atoms, and its marks are the means around their 10% and 90% points. Its count includes its share of the bonds, so a formally empty shell has one too.", "Energies are from the Fermi level, and states are counted down to −12 eV, or −17 for Zr 4d. A shell may have gaps between its marks, so its centre is a mean and needn't be a level. Weight in a distant band can pull a mark far out, and the centre too.", "Densities of states are of both spins, and are converged to about 5%, except beside narrow peaks and in dips. Those at the Fermi level are averaged over about 0.1 eV, so beside a steep edge they take in its tail.", "The rest of the states lies in shells that aren't named, such as most elements' outer s, or in no orbital, as between the atoms. Most metals' empty p shells aren't projected on, so their neighbours' counts and shares take in part of that weight."], "values": {"filled_shells": {"Zr 4d": {"electrons_per_atom": 3.0, "centre_eV": -1.75, "lower_mark_eV": -4.0, "upper_mark_eV": -0.4}, "Rh 4d": {"electrons_per_atom": 8.3, "centre_eV": -2.88, "lower_mark_eV": -4.0, "upper_mark_eV": -1.4}, "Pd 4d": {"electrons_per_atom": 9.2, "centre_eV": -3.85, "lower_mark_eV": -4.4, "upper_mark_eV": -2.1}}, "states_at_the_fermi_level_per_eV_per_atom": 0.64, "mean_states_per_eV_per_atom_in_ranges_from_the_fermi_level": {"−1.5 to 0 eV": 1.04, "−0.3 to 0 eV": 0.71, "0 to 0.3 eV": 0.56, "0 to 1.5 eV": 0.94}, "shares_at_the_fermi_level_percent": {"Zr 4d": 66, "Rh 4d": 10, "Pd 4d": 6, "the rest": 18}, "states_at_the_fermi_level_per_eV_per_atom_of_its_element": {"Zr 4d": 0.64, "Rh 4d": 0.37, "Pd 4d": 0.23}}, "structure": {"cell": {"a": 4.705, "b": 10.666, "c": 4.696}, "sites": [["Zr", "4i", 0, 0.3443, 0], ["Zr", "4j", 0, 0.1541, 0.5], ["Rh", "2a", 0, 0, 0], ["Pd", "2c", 0.5, 0, 0.5]], "relaxed_in": "r²SCAN", "starting_structure": "a calculated one from the Open Quantum Materials Database"}, "ground_state": {"method": "r²SCAN", "program": "our DFT code", "energy_above_hull_meV_per_atom": 0, "magnetic_order": "none"}, "notes_on_the_results": {"notes": ["Within 1.5 eV of the Fermi level the density of states, per eV and atom and averaged over about 0.1 eV, is highest (1.69) at −0.75 eV. It stays above half of that from −1.33 to −0.33 eV. Within 1.5 eV of the Fermi level it is lowest (0.44) at +0.30 eV."]}, "run_times": {"this_property": ["Our DFT code, r²SCAN single point with density of states (6 atoms, 8×8×8 k-mesh, 3,150-point k-mesh for the density of states): 21 s on 16 vCPUs (AMD EPYC)."]}}